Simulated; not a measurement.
{"formula": "KHF2", "space_group": "R-3m", "property": "refractive index and optical absorption", "method": {"name": "r²SCAN by independent particles, moved to HSE06's gap, without excitons, local fields, phonons or spin–orbit coupling", "program": "dft", "known_error": "In our tests on 54 crystals with direct gaps over 1.2 eV, it missed the refractive index measured below the gap by 3% on average, while Abbe numbers were about a quarter too high, and absorption near the edge was often only half the measured."}, "notes": ["The onsets rest on HSE06's gap, which is too narrow in such halides, and leave out excitons, which lower a real edge and so take back part of that error. In our tests on five, that gap lay from 1.5 eV under the measured edge of absorption to 0.3 above it.", "The remaining notes are on the crystal's structure and ground state.", "The gap of a halide in r²SCAN is typically 25 to 35% too narrow, by our tests."], "structure": {"cell": {"a": 4.056, "c": 14.327}, "sites": [["K", "3a", 0, 0, 0], ["H", "3b", 0, 0, 0.5], ["F", "6c", 0, 0, 0.4207]], "relaxed_in": "r²SCAN", "starting_structure": "a calculated one from the Alexandria database"}, "values": {"refractive_index_at_long_wavelengths": 1.3, "electronic_permittivity": 1.69, "refractive_index_at_589_nm": 1.3, "refractive_index_at_589_nm_by_polarisation": {"across c": 1.29, "along c": 1.33}, "birefringence_at_long_wavelengths": 0.044, "birefringence_at_589_nm": 0.044, "abbe_number": 120, "onset_of_direct_absorption_at_1_per_μm_eV": 8.78, "onset_above_band_gap_eV": 0.06, "onset_of_direct_absorption_at_10_per_μm_eV": 9.68, "direct_absorption_at_589_nm_per_μm": 0, "efficiency_of_an_ideal_solar_cell_0.5_μm_thick_by_direct_absorption_percent": 0.0}, "measured": ["Measured on KHF2 (I4/mcm): refractive index 1.327 (at 589 nm, least principal value).", "Measured on KHF2 (I4/mcm): refractive index 1.354 (single crystal, at 589 nm, in the basal plane).", "Measured on KHF2 (I4/mcm): refractive index 1.342 (single crystal, at 589 nm, along c).", "Measured on KHF2 (I4/mcm): refractive index 1.352 (at 589 nm, middle principal value)."], "ground_state": {"method": "r²SCAN", "program": "dft", "energy_above_hull_meV_per_atom": 20, "magnetic_order": "none"}, "notes_on_the_results": {"notes": ["Every transition is moved up by 1.26 eV, which makes the least direct gap 8.73 eV, as in HSE06. That is also its band gap.", "The transition across r²SCAN's least direct gap, at Γ, is allowed: its Kane energy 2|p|²/m is 1.20 eV, as a mean over polarisations (0.00 across c and 3.6 along c).", "Some polarisation reaches 1 per μm at 8.74 eV, and at 9.11 eV all of them do, a spread of 0.37 eV. By axis, it is first reached at 9.11 eV across c and 8.74 eV along c.", "Up to 16 eV, the mean ε₂, smoothed by 0.1 eV, has peaks of 1.1 at 12.7 eV, 0.99 at 13.7 eV and 1.2 at 15.4 eV.", "The remaining notes are on the crystal's structure and ground state.", "The crystal lies 20 meV per atom above another structure of this formula, a measured one (COD 1009029) in space group I4/mcm."]}, "run_times": {"this_property": ["HSE06 single point with band energies (4 atoms, 108 k-points, bands at 4 k-points): 7 s on 16 vCPUs (Intel Xeon).", "r²SCAN single point with independent-particle optics (4 atoms, 245 k-points, 29 bands, k·p interpolation between the k-points): 14 s on 4 vCPUs (Intel Xeon).", "r²SCAN single point with independent-particle optics (4 atoms, 245 k-points, 1 k-point for the optics, 11 empty bands): 5 s on 4 vCPUs (Intel Xeon).", "Together these used 3.1 vCPU-minutes."]}}